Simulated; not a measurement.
{"formula": "TeSe2", "space_group": "R-3m", "property": "Seebeck coefficient against doping and temperature", "of": {"carriers": "electrons"}, "method": {"name": "Boltzmann equation at a constant relaxation time, on r²SCAN's bands with spin–orbit coupling and without rVV10", "program": "The DFT code and BoltzTraP2 26.3.1", "known_error": "In our tests on six undoped semimetals at 300 K, it had the wrong sign in four, and missed the measured coefficients by 9 to 177 μV/K. In later tests with the DFT code on ScAs and WSi₂, whose bands overlap by over 1 eV, it had the right signs, and missed their small coefficients by up to 7 μV/K. In our tests on 18 doped crystals with gaps under 1 eV in r²SCAN, it missed 76 measured coefficients by 24 μV/K in the median, and nine in ten by under 100."}, "notes": ["BoltzTraP2 interpolated the bands from 511 k-points that symmetry leaves distinct, and misses further points near the edges by about 1 meV.", "The undoped values hang on the gap, and the coefficient above all on the assumption that electrons and holes have the same relaxation time.", "Each mass is that of one parabolic band with as many electrons and the same conductivity or Seebeck coefficient. Those are of the electrons alone, and count the undoped crystal's own among them.", "The values without an axis are for grains of all orientations side by side.", "While one sign of carrier conducts, the coefficient depends on how the relaxation time changes with energy, and not on its length. The second set of values has scattering in proportion to the density of states, which in doped crystals missed measurements by more, nearly always falling short, and sometimes had the wrong sign.", "Doping only moves the Fermi level in the static crystal's bands, which is crude at 10²¹ per cm³. Phonon drag and polarons are left out, and whether the crystal can be so doped or so heated isn't calculated.", "The remaining notes are on the crystal's structure and ground state.", "The ground state's two gaps alone don't show whether spin–orbit coupling has inverted the bands.", "With spin–orbit coupling a gap in r²SCAN+rVV10 is usually too narrow, unless the bands are inverted, so it needn't be nearer the real one than the gap without."], "caution": "Some of these results are doubtful; see the notes after them.", "structure": {"cell": {"a": 3.937, "c": 18.792}, "sites": [["Te", "3a", 0, 0, 0], ["Se", "6c", 0, 0, 0.2448]], "relaxed_in": "r²SCAN+rVV10", "starting_structure": "a calculated one from the Alexandria database"}, "values": {"net_doping_per_cm3": [1e+18, 1e+19, 1e+20, 1e+21], "seebeck_coefficient_microvolt_per_K": {"300 K": [-154, -74, -44, null], "600 K": [-29, -97, -101, null], "900 K": [-6, -42, -140, null]}, "seebeck_coefficient_with_scattering_by_density_of_states_microvolt_per_K": {"300 K": [-113, -20, 23, null], "600 K": [-79, -49, 23, null], "900 K": [-54, -46, 7, null]}, "seebeck_coefficient_by_axis_microvolt_per_K": {"a": {"300 K": [-166, -79, -45, null], "600 K": [-47, -108, -103, null], "900 K": [-28, -63, -143, null]}, "c": {"300 K": [-124, -56, -36, null], "600 K": [34, -50, -92, null], "900 K": [88, 46, -120, null]}}, "conductivity_over_relaxation_time_1e18_per_ohm_m_s": {"300 K": [0.31, 1.9, 9.6, null], "600 K": [1.5, 2.1, 9.4, null], "900 K": [3.8, 4.0, 9.1, null]}, "conductivity_over_relaxation_time_by_axis_1e18_per_ohm_m_s": {"a": {"300 K": [0.33, 2.2, 13, null], "600 K": [1.7, 2.5, 12, null], "900 K": [4.5, 4.9, 12, null]}, "c": {"300 K": [0.27, 1.2, 3.5, null], "600 K": [0.99, 1.2, 3.7, null], "900 K": [2.2, 2.2, 3.8, null]}}, "undoped_seebeck_coefficient_microvolt_per_K": {"300 K": -94, "600 K": -16, "900 K": -1}, "undoped_seebeck_coefficient_with_scattering_by_density_of_states_microvolt_per_K": {"300 K": -167, "600 K": -82, "900 K": -55}, "undoped_seebeck_coefficient_by_axis_microvolt_per_K": {"a": {"300 K": -119, "600 K": -35, "900 K": -24}, "c": {"300 K": -40, "600 K": 47, "900 K": 93}}, "undoped_conductivity_over_relaxation_time_1e18_per_ohm_m_s": {"300 K": 0.17, "600 K": 1.4, "900 K": 3.7}, "undoped_conductivity_over_relaxation_time_by_axis_1e18_per_ohm_m_s": {"a": {"300 K": 0.18, "600 K": 1.6, "900 K": 4.5}, "c": {"300 K": 0.16, "600 K": 0.98, "900 K": 2.2}}, "undoped_carriers_of_each_sign_per_cm3": {"300 K": 5.4e+17, "600 K": 6.3e+18, "900 K": 2.3e+19}, "fermi_level_above_the_conduction_band_bottom_eV": {"300 K": [0.03, 0.14, 0.4, null], "600 K": [0.08, 0.13, 0.36, null], "900 K": [0.14, 0.16, 0.32, null]}, "conductivity_mass_in_electron_masses": {"300 K": [0.11, 0.15, 0.29, null], "600 K": [0.16, 0.18, 0.3, null], "900 K": [0.23, 0.24, 0.32, null]}, "seebeck_mass_in_electron_masses": {"300 K": [0.092, 0.12, 0.32, null], "600 K": [0.13, 0.14, 0.39, null], "900 K": [0.23, 0.24, 0.44, null]}, "highest_power_factor_over_relaxation_time_1e10_W_per_m_K2_s": {"300 K": 8.8, "600 K": 22, "900 K": 35}, "doping_at_that_power_factor_per_cm3": {"300 K": 3e+20, "600 K": 3e+20, "900 K": 4e+20}, "seebeck_coefficient_at_that_power_factor_microvolt_per_K": {"300 K": -66, "600 K": -98, "900 K": -115}, "with_a_coefficient_of_at_least_100_microvolt_per_K": {"highest_power_factor_over_relaxation_time_1e10_W_per_m_K2_s": {"300 K": 1.1, "600 K": 22}, "doping_at_that_power_factor_per_cm3": {"300 K": 5e+18, "600 K": 3e+20}, "seebeck_coefficient_at_that_power_factor_microvolt_per_K": {"300 K": -103, "600 K": -100}}, "gap_of_these_bands_eV": 0.12}, "ground_state": {"method": "r²SCAN+rVV10", "program": "dft", "energy_above_hull_meV_per_atom": 19, "magnetic_order": "none"}, "notes_on_the_results": {"notes": ["The undoped crystal's own electrons and holes change the coefficient by 10 μV/K or more up to 10¹⁸ per cm³ at 300 K, up to 10¹⁹ at 600 K and up to 10¹⁹ at 900 K, and the second set's often at heavier doping and lower temperature too. Those values hang on the gap, and on giving electrons and holes the same relaxation time. r²SCAN usually makes a gap too narrow. HSE06 gives these bands a gap of 0.25 eV.", "The bands have a gap of 0.12 eV, against a gap of 0.24 eV without spin–orbit coupling. A narrow gap or an overlap can change much with the method, and these results with it.", "Within 0.3 eV of their bottom, the conduction bands have minima at the zone-boundary point k = (0, 0, 1.5) (one valley). Here k is in the reciprocal axes of the conventional cell. Valleys with a barrier of under 15 meV between them count as one.", "A null Seebeck coefficient at one doping is where the Fermi level would lie over 0.5 eV beyond the gap, which wasn't calculated.", "The highest power factor is sought among the dopings of 10¹⁷ to 10²¹ per cm³ that give the coefficient the carriers' own sign, and leave the Fermi level within 0.5 eV of the gap. At 300, 600 and 900 K it is still rising at one of those limits. At 300 and 600 K its coefficient is under 100 μV/K in size, so the carriers' own conduction of heat would leave a poor thermoelectric.", "The remaining notes are on the crystal's structure and ground state.", "The crystal lies 19 meV per atom above another structure of this formula, one from the Materials Project in space group C2, whose strongest bonds, judged by their lengths, form chains.", "In r²SCAN+rVV10, a gap as narrow as this crystal's is often half the real one, or less."]}, "run_times": {"this_property": ["r²SCAN single point, 2 runs (3 atoms): 6 s (108 k-points) and 6 s (500 k-points) on 4 vCPUs (AMD EPYC).", "r²SCAN single point with band energies, 4 runs (3 atoms, 256 k-points): from 5 s (bands at 15 k-points) to 9 s (bands at 156 k-points) on 4 vCPUs (AMD EPYC), summing to 25 s.", "r²SCAN+SOC single point with band energies, 2 runs (3 atoms, 256 k-points): 9 s (bands at 12 k-points) and 16 s (bands at 58 k-points) on 4 vCPUs (AMD EPYC).", "r²SCAN+SOC single point with band energies, 2 runs (3 atoms, 256 k-points): 10 s (bands at 265 k-points) and 12 s (bands at 212 k-points) on 16 vCPUs (AMD EPYC).", "BoltzTraP2, band interpolation and Boltzmann transport (3 atoms, 4 bands, 511 irreducible k-points): 25 s on 4 vCPUs (AMD EPYC).", "BoltzTraP2, band interpolation and search for valleys (3 atoms, 4 bands, 511 irreducible k-points): 23 s on 4 vCPUs (AMD EPYC).", "Together these used 13 vCPU-minutes."]}}